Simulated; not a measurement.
{"material": "amorphous Si₂₃Se₇₇", "family": "selector and phase-change alloys", "design": {"base": "Se", "second": "Si", "second_percent": 23, "third": null, "third_percent": 0, "fourth": null, "fourth_percent": 0}, "nominal_atomic_percent": {"Se": 77.0, "Si": 23.0}, "method": "One cell of this glass, which learned potentials quenched from the melt and DFT then relaxed. One cell's values scatter about the glass's. The melts were cooled under a load, which was chosen to bring six trial glasses near their measured densities. So fast a quench leaves more disorder than a real glass has, and the composition may really crystallise or unmix. VASP then calculated the cells in r²SCAN+rVV10 at one k-point, without spin. A cell counts as relaxed if no force is over 0.15 eV/Å. A learned potential proposes how the ions follow a strain or a field, and directions in which it slides are pinned. That can leave one cell's modulus a fifth too high. The moduli are Voigt's averages, an upper bound. Neighbours are counted within 0.4 Å of the sum of their covalent radii but not across four-membered rings, and their means are over the atoms. The mean bond length averages each kind of bond's median. The formation energy is from the elements' crystals and molecules, whose runs had their own cutoff and k-meshes, with no correction. The electrons' responses are plain r²SCAN's. The spectrum is of independent electrons on a finer mesh, with the empty bands raised by HSE06's shift. Tauc's line is fitted where α is 100,000 to 400,000 per cm. The index is at 1550 nm, from that spectrum alone. The index leaves out the defects' absorption, below the Tauc gap or under 0.25 eV in r²SCAN. A nearly gapless cell's index can be a fifth from the others'.", "check_against_measurements": {"summary": "Against measurements on chalcogenide films and glasses, this method's mean error, and its root-mean-square error in a change, were: density 3% low and 4% (32 cases, and 1 with no value); Young's modulus 14% low and 20% (32 cases); index 7% high and 11% (18 cases); dielectric constant κ 4% high and 24% (8 cases, and 2 with no value); Tauc gap 22% low and 29% (27 cases). Over amorphous materials of all sorts, they were 1% high and 2% for 50 bond lengths, and 1% high and 13% for 53 coordination numbers. Between like materials the Tauc gap did no better than predicting no change. There were too few cases to judge dielectric constant κ. No formation energy or thermal conductivity was compared.", "properties": {"density": {"bar": "met", "least_change_taken_as_resolved": "10%"}, "Young's modulus": {"bar": "missed, with an error in a change of 20%, against a bar of 13% and 44% for predicting no change", "least_change_taken_as_resolved": "22%"}, "refractive index": {"bar": "missed, with an error in a change of 11%, against a bar of 3.5% and 22% for predicting no change", "least_change_taken_as_resolved": "13%"}, "mean bond length": {"bar": "missed, with an error in a change of 2.7% among films, against a bar of 2% and 22% for predicting no change", "least_change_taken_as_resolved": "4%"}, "mean coordination number": {"bar": "missed, with an error in a change of 13% (15% among films), against a bar of 10% and 69% for predicting no change", "least_change_taken_as_resolved": "17%"}}, "failed": {"Tauc gap, between like materials": "an error in a change of 29%, against a bar of 9% and 24% for predicting no change"}}, "atoms_in_the_cell": {"Se": 77, "Si": 23}, "density_g_per_cm3": 3.485, "youngs_modulus_gpa": 9.076, "mean_coordination": 2.46, "mean_bond_length_angstrom": 2.306, "formation_energy_ev_per_atom": -0.252, "bulk_modulus_gpa": 9.608, "shear_modulus_gpa": 3.38, "failures": [], "structure_from_the_learned_potential": {"cubic_cell_side_angstrom": 14.611, "positions_angstrom": {"Se": [[4.964, 3.096, 6.63], [7.435, 10.242, 8.609], [14.304, 5.727, 12.254], [3.975, 13.332, 3.37], [11.217, 11.905, 12.105], [1.76, 12.295, 6.177], [2.53, 6.234, 14.447], [14.291, 9.234, 10.671], [5.621, 13.138, 13.498], [6.359, 3.666, 3.082], [3.355, 6.065, 7.76], [6.139, 6.639, 13.344], [11.883, 0.426, 14.521], [2.211, 14.558, 11.057], [6.563, 1.296, 3.325], [3.097, 7.394, 11.132], [0.121, 10.067, 3.402], [11.379, 6.709, 5.088], [8.687, 5.425, 9.781], [8.174, 9.54, 14.501], [7.906, 10.214, 10.895], [8.428, 2.1, 8.581], [13.56, 9.605, 7.037], [11.495, 8.225, 13.232], [2.643, 3.869, 10.129], [0.228, 3.952, 5.65], [5.244, 11.186, 8.398], [0.615, 3.04, 9.209], [11.174, 10.941, 8.535], [11.623, 3.955, 7.783], [3.517, 5.628, 4.167], [0.968, 2.182, 7.078], [4.051, 8.282, 7.919], [0.581, 5.106, 2.384], [12.88, 7.526, 2.108], [12.359, 4.123, 0.201], [6.135, 8.068, 2.322], [5.509, 11.802, 2.309], [2.156, 2.976, 12.315], [8.439, 4.695, 6.019], [3.499, 4.17, 13.787], [0.288, 8.775, 14.047], [14.403, 12.21, 10.023], [2.935, 2.159, 3.707], [9.953, 1.741, 5.079], [1.586, 11.951, 0.397], [9.223, 6.904, 6.003], [9.432, 2.751, 12.224], [9.235, 2.553, 1.373], [9.465, 13.642, 2.922], [3.786, 0.413, 9.279], [0.269, 14.563, 9.798], [12.527, 4.482, 11.284], [0.811, 1.904, 0.614], [5.506, 12.769, 6.626], [0.933, 8.473, 6.236], [12.219, 13.31, 5.644], [8.873, 13.143, 6.676], [5.561, 5.252, 7.281], [12.674, 2.317, 3.158], [12.412, 11.128, 0.953], [8.266, 0.689, 12.553], [4.55, 0.655, 13.375], [14.089, 13.774, 2.718], [14.395, 6.245, 8.447], [5.954, 3.369, 11.199], [0.233, 13.295, 13.615], [9.696, 9.549, 3.284], [5.854, 14.305, 10.095], [5.054, 8.225, 10.041], [6.787, 13.126, 0.908], [8.952, 12.254, 11.481], [4.277, 9.544, 14.014], [3.833, 9.866, 4.635], [11.46, 14.388, 9.236], [11.272, 7.51, 9.36], [9.355, 6.362, 1.803]], "Si": [[6.172, 8.495, 0.072], [8.111, 3.342, 10.472], [4.001, 7.427, 13.178], [8.344, 8.395, 1.875], [6.13, 1.199, 11.82], [4.549, 3.629, 4.439], [3.842, 12.07, 5.255], [8.828, 1.216, 3.16], [11.478, 2.276, 1.202], [12.397, 5.518, 9.252], [10.157, 14.077, 5.049], [9.352, 4.11, 8.03], [1.631, 10.293, 5.085], [12.814, 8.968, 0.344], [13.376, 8.234, 8.848], [10.96, 12.969, 7.524], [14.027, 0.099, 0.62], [13.981, 3.367, 1.608], [13.593, 7.893, 12.403], [10.828, 7.562, 3.052], [12.136, 12.37, 10.085], [1.812, 4.116, 4.019], [14.458, 11.709, 1.869]]}}, "structure_relaxed_by_dft": {"cubic_cell_side_angstrom": 14.744, "positions_angstrom": {"Se": [[5.314, 3.133, 6.663], [7.282, 10.223, 8.57], [14.428, 5.866, 12.314], [3.94, 13.435, 3.349], [11.196, 12.026, 12.029], [1.774, 12.258, 6.173], [2.492, 6.178, 0.019], [14.456, 9.359, 10.585], [5.645, 13.253, 13.587], [6.349, 3.855, 3.008], [3.444, 5.859, 8.148], [6.093, 6.658, 13.674], [12.044, 0.455, 0.009], [2.238, 14.704, 11.227], [6.448, 1.467, 2.983], [3.039, 7.507, 11.499], [0.268, 10.109, 3.274], [11.717, 6.538, 4.852], [8.833, 5.482, 9.913], [8.174, 9.61, 14.663], [7.839, 10.464, 10.84], [8.522, 2.203, 8.616], [13.743, 9.614, 6.935], [11.701, 8.422, 13.215], [2.47, 3.938, 10.46], [0.221, 3.666, 5.832], [5.192, 11.325, 8.39], [0.516, 3.102, 9.412], [11.388, 11.093, 8.442], [11.74, 4.038, 7.823], [3.472, 5.657, 4.523], [1.016, 2.034, 7.375], [3.767, 8.145, 8.222], [0.499, 5.106, 2.741], [13.186, 7.578, 1.874], [12.531, 4.167, 0.365], [6.421, 8.086, 2.517], [5.485, 11.928, 2.271], [2.244, 2.85, 12.63], [8.586, 4.907, 6.086], [3.552, 4.167, 14.013], [0.389, 8.962, 13.96], [14.551, 12.322, 10.215], [3.063, 2.207, 3.849], [9.696, 1.821, 5.073], [1.641, 12.164, 0.322], [9.687, 6.969, 5.954], [9.429, 2.779, 12.308], [9.321, 2.546, 1.305], [9.304, 13.795, 2.994], [3.803, 0.461, 9.45], [0.257, 14.701, 10.003], [12.647, 4.63, 11.364], [0.823, 1.964, 0.903], [5.484, 12.92, 6.624], [0.94, 8.437, 6.097], [12.14, 13.621, 5.574], [8.888, 13.349, 6.847], [5.677, 5.31, 7.411], [12.653, 2.291, 3.309], [12.643, 11.244, 0.863], [8.276, 0.726, 12.689], [4.575, 0.661, 13.471], [14.246, 13.83, 2.775], [14.601, 6.268, 8.489], [5.962, 3.361, 11.184], [0.253, 13.579, 13.781], [10.062, 9.517, 3.173], [5.878, 14.399, 10.193], [4.86, 8.479, 10.292], [6.785, 13.251, 0.886], [8.981, 12.477, 11.298], [4.238, 9.525, 14.502], [3.954, 9.951, 4.615], [11.67, 14.518, 9.24], [11.464, 7.598, 9.362], [9.606, 6.412, 1.587]], "Si": [[6.204, 8.511, 0.265], [8.151, 3.393, 10.534], [3.951, 7.444, 13.552], [8.575, 8.426, 1.845], [6.153, 1.201, 11.884], [4.662, 3.72, 4.537], [3.869, 12.156, 5.239], [8.723, 1.267, 3.087], [11.578, 2.305, 1.286], [12.57, 5.592, 9.281], [10.013, 14.301, 5.106], [9.469, 4.219, 8.102], [1.727, 10.29, 5.022], [13.071, 9.112, 0.185], [13.572, 8.28, 8.793], [11.045, 13.153, 7.522], [14.19, 0.148, 0.743], [14.065, 3.382, 1.871], [13.781, 8.054, 12.361], [11.142, 7.516, 2.856], [12.282, 12.475, 10.074], [1.838, 4.07, 4.28], [14.676, 11.818, 1.814]]}}, "run_times": ["melt and quench on a learned NEP in LAMMPS, and an anneal on PET-MAD-S 1.6, 6 runs (100 atoms): 807 to 1,463 s each on 4 vCPUs (AMD EPYC, Intel Xeon).", "r²SCAN+rVV10 relaxation in VASP, 6 runs (100 atoms): 334 to 3,204 s each on 16 vCPUs (AMD EPYC, Intel Xeon).", "r²SCAN response to a field in VASP, 3 runs (100 atoms): 974 to 1,850 s each on 16 vCPUs (AMD EPYC, Intel Xeon).", "r²SCAN+rVV10 force constants in VASP, 3 runs (100 atoms): 465 to 1,507 s each on 16 vCPUs (AMD EPYC, Intel Xeon).", "r²SCAN+rVV10 elastic constants in VASP, 6 runs (100 atoms): 749 to 1,582 s each on 16 vCPUs (AMD EPYC, Intel Xeon).", "HSE06 levels in VASP, 4 runs (100 atoms): 187 to 1,232 s each on 16 vCPUs (AMD EPYC, Intel Xeon).", "r²SCAN optical spectrum in VASP, 4 runs (100 atoms): 651 to 843 s each on 16 vCPUs (AMD EPYC, Intel Xeon).", "r²SCAN response to a field in VASP, with no result: 358 s on 16 vCPUs (Intel Xeon)."]}